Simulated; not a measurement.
{"formula": "InNbO4", "space_group": "P2/c", "property": "the elastic constants, and the bulk, shear and Young's moduli", "method": {"name": "small strains, starting from the crystal as relaxed in PBE", "program": "our DFT code", "run_in": "PBE", "as_run": ["Our DFT code strained the relaxed crystal, in PBE."], "in_general": "The cell is strained slightly along each independent direction, its atoms are relaxed, and the elastic constants are read from the stresses, in the ground state's own method and magnetic order. The moduli are Hill's means for a dense polycrystal at 0 K. They say how a perfect crystal gives at first, and nothing of when it yields or breaks. Our DFT code, VASP or ABINIT gives the forces and stresses, and our own scripts fit the constants to them. Outside our DFT code they also relax the atoms, and they correct VASP's stress for its cutoff."}, "notes": ["Our DFT code strained the relaxed crystal, in PBE."], "structure": {"cell": {"a": 4.895, "b": 5.875, "c": 5.2, "beta": 91.05}, "sites": [["In", "2e", 0, 0.1806, 0.25], ["Nb", "2f", 0.5, 0.6762, 0.25], ["O", "4g", 0.241, 0.1216, 0.5999], ["O", "4g", 0.2869, 0.3966, 0.0618]], "relaxed_in": "PBE", "starting_structure": "a measured one from the Crystallography Open Database"}, "values": {"bulk_modulus_in_GPa": 161, "shear_modulus_in_GPa": 59, "Young's_modulus_in_GPa": 158}, "notes_on_the_results": {"notes": ["Elastic constants in GPa (atoms relaxed under strains of about 1%, x along a and y in the plane of a and b): C₁₁ = 237, C₁₂ = 130, C₁₃ = 134, C₂₂ = 221, C₂₃ = 103, C₃₃ = 264, C₄₄ = 63.8, C₅₅ = 82.0, C₆₆ = 45.1, C₁₅ = 2.3, C₂₅ = −5.9, C₃₅ = 16.6, C₄₆ = −13.0.", "A polycrystal, by Hill's mean: bulk modulus 161 GPa, shear modulus 59.2 GPa, Young's modulus 158 GPa, Poisson's ratio 0.34."]}, "run_times": {"this_calculation": ["Our DFT code, PBE relaxation in a fixed cell for the elastic constants, 5 runs (12 atoms, 120 k-points): from 6 s (1 step) to 15 s (6 steps) on 4 vCPUs (AMD EPYC), summing to 62 s.", "Our DFT code, PBE relaxation in a fixed cell for the elastic constants, 4 runs (12 atoms, 120 k-points): from 6 s (6 steps) to 19 s (7 steps) on 16 vCPUs, summing to 41 s.", "Together these used 15 vCPU-minutes."]}}